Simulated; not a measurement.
{"material": "amorphous Si₃₈Sr₃₄La₂₈ oxide", "family": "silicate, aluminate and oxynitride glasses", "design": {"Al": 0, "Mg": 0, "Sr": 34, "La": 28, "Y": 0, "Sc": 0, "Ta": 0, "Ti": 0, "nitrogen": 0}, "nominal_atomic_percent": {"Si": 15.08, "Sr": 13.49, "La": 11.11, "O": 60.32}, "method": "A learned potential (a NEP fitted to r²SCAN) cooled 16 melts of about 399 atoms from 3580 K at 7 K/ps in LAMMPS. Anions were kept from pairing in the melts, and any percentage of N in the name is of the anions. The densities and neighbours are the potential's, at 300 K, over the 16 that stayed amorphous. The mean coordination counts the anions around a cation, which lie within 3.2 Å of La, 2.1 Å of Si and 3.3 Å of Sr. The neighbours are counted in the same way. The rest are means over small cells, which the potential quenched faster. r²SCAN in the DFT code relaxed the atoms without spin, in a cell whose volume the potential had set, and HSE06 was run on the result. A gap lies between a cell's highest filled and lowest empty levels at Γ, so tail and defect states count. The formation energy is from the elements' crystals and O₂ and N₂ molecules, with no correction. The quench is many orders of magnitude faster than any real melt's, and the glass has no hydrogen or pores, so a deposited film may be denser or lighter. This composition may crystallise or unmix when it is really melted.", "check_against_measurements": {"summary": "This method's density was compared with 56 measurements on bulk silicate, aluminate and oxynitride glasses, of which 23 were new after the potential's last refit. It was 4% low on average and 11% low at worst, in the only glass with Ta, and a change between two glasses was off by 3.7% (root mean square). Only one glass had Ti, and every one with nitrogen also had Mg, Sr, Sc, Y or La. The number density is the same quantity over the known mean mass, so it has the same errors. No deposited film was compared, and nor was any gap, formation energy or coordination number.", "properties": {"density": {"bar": "met", "least_change_taken_as_resolved": "8%"}, "number density": {"bar": "met", "least_change_taken_as_resolved": "8%"}}}, "density_g_per_cm3": {"mean": 4.393, "standard_error": 0.006}, "atoms_per_nm3": {"mean": 64.311, "standard_error": 0.11}, "mean_coordination": {"mean": 5.868, "standard_error": 0.013}, "formation_energy_ev_per_atom": {"mean": -3.313, "standard_error": 0.005}, "r2scan_gap_ev": {"mean": 4.203, "standard_error": 0.098}, "hse06_gap_ev": {"mean": 5.265, "standard_error": 0.091}, "each_glass_density_g_per_cm3": [4.412, 4.37, 4.34, 4.443, 4.417, 4.405, 4.374, 4.358, 4.38, 4.399, 4.382, 4.388, 4.409, 4.412, 4.413, 4.38], "neighbours": {"La": {"O": {"number": 7.044, "distance_angstrom": 2.555}}, "Si": {"O": {"number": 4.0, "distance_angstrom": 1.642}}, "Sr": {"O": {"number": 6.987, "distance_angstrom": 2.66}}}, "small_cells": {"asked": 6, "relaxed": 6, "with_hse06": 6, "whose_relaxation_ended_early": 0, "with_crystalline_order": 0}, "run_times": ["a learned potential's quench at 7 K/ps in LAMMPS, 4 melts to a run, 4 runs (396 to 398 atoms): 2,608 to 3,420 s each on 4 vCPUs (AMD EPYC).", "a learned potential's quench of 6 small cells in LAMMPS (78 atoms): 212 s on 4 vCPUs (AMD EPYC).", "r²SCAN relaxation, 6 runs (78 to 83 atoms): 20 to 152 s each on 16 vCPUs (AMD EPYC, Intel Xeon).", "r²SCAN single point, 6 runs (78 to 83 atoms): 9 to 15 s each on 16 vCPUs (AMD EPYC, Intel Xeon).", "HSE06 single point, 6 runs (78 to 83 atoms): 18 to 40 s each on 16 vCPUs (AMD EPYC, Intel Xeon)."]}